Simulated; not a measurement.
{"formula": "LiCa2CeTe4", "space_group": "P2/m", "property": "effective masses", "method": {"name": "r²SCAN+rVV10 without spin–orbit coupling or phonons, as the bare bands' conductivity masses, averaged over each edge's carriers at 300 K", "program": "The DFT code and BoltzTraP2 26.3.1", "known_error": "We have no test on magnets or on bands as narrow as its holes', whose masses depend strongly on the functional, and whose real carriers often hop as small polarons."}, "notes": ["A carrier's mass is the harmonic mean over directions.", "The distance to the next band is the least at one k-point, among the states within 0.1 eV of the edge.", "The moments are held in their order, which a real crystal may have lost at 300 K. Another order, even of nearly the same energy, can halve or double a heavy mass.", "Values are capped at 50 mₑ. A heavier mass is only rough, and the interpolation's noise can make it far too light.", "The remaining notes are on the crystal's structure and ground state.", "r²SCAN leaves the 4f electron of trivalent Ce at the Fermi level, which can make an insulator a metal. A partly filled 4f shell has several states in r²SCAN, and a calculation can end in one that is up to 0.1 eV per atom above the lowest.", "Beside the open 4f shell of trivalent Ce, Eu or Yb, the gap in r²SCAN+rVV10 usually opens at the 4f levels, and was 4 to 8 times too narrow in our tests on five oxides.", "With spin–orbit coupling a gap in r²SCAN+rVV10 is usually too narrow, so it needn't be nearer the real one than the gap without.", "r²SCAN+rVV10 can choose the wrong magnetic order, or give one to a crystal that really has none."], "caution": "Some of these results are doubtful; see the notes after them.", "structure": {"cell": {"a": 7.678, "b": 4.503, "c": 7.734, "beta": 109}, "sites": [["Li", "1a", 0, 0, 0], ["Ca", "1f", 0, 0.5, 0.5], ["Ca", "1g", 0.5, 0, 0.5], ["Ce", "1e", 0.5, 0.5, 0], ["Te", "2m", 0.244, 0, 0.7522], ["Te", "2n", 0.2467, 0.5, 0.2472]], "relaxed_in": "r²SCAN+rVV10", "starting_structure": "a calculated one from the Alexandria database"}, "values": {"electron_mass_mₑ": 0.56, "electron_masses_by_direction_mₑ": {"along [101]": 0.36, "along b": 0.42, "along [10−1]": 4.3}, "electron_density_of_states_mass_mₑ": 0.77, "effective_density_of_conduction_states_at_300_K_per_cm3": 1.7e+19, "distance_to_the_next_conduction_band_of_its_spin_eV": 0.27, "hole_mass_mₑ": "over 50", "hole_masses_by_direction_mₑ": {"at 8° from [10−1]": "over 50", "along b": "over 50", "at 8° from [101]": "over 50"}, "hole_density_of_states_mass_mₑ": 28, "effective_density_of_valence_states_at_300_K_per_cm3": 3.6e+21, "distance_to_the_next_valence_band_of_its_spin_eV": 0.52}, "ground_state": {"method": "r²SCAN+rVV10", "program": "dft", "energy_above_hull_meV_per_atom": 28, "magnetic_order": "antiferromagnetic"}, "notes_on_the_results": {"notes": ["Spin–orbit coupling, which is left out, takes much of r²SCAN+rVV10's gap, so the real masses may be far from these, and even several times lighter.", "Holes: 3300 mₑ at 8° from [10−1], 3500 along b and 4600 at 8° from [101], with a harmonic mean of 3800. Their density-of-states mass, with all bands and valleys, is 27.5 mₑ. At the edge's own wavevector, the next band of its spin lies 0.91 eV lower. Among the states within 0.1 eV of the edge, that vertical distance falls to about 0.52 eV.", "The gap of these bands, 0.75 eV, is well under HSE06's, 1.51, so their edges may be other states than the real ones, or have other shapes.", "The conduction band may be cerium's 4f, which r²SCAN misplaces.", "The magnetic cell is twice as large as the crystal's primitive cell. That folds the bands, so the next band can be the same one, brought from another wavevector."]}, "run_times": {"this_property": ["r²SCAN+rVV10 single point with band energies, 7 runs (16 atoms, 72 k-points, spin-polarised): from 2.6 min (bands at 1 k-point) to 5.6 min (bands at 320 k-points) on 16 vCPUs (Intel Xeon), summing to 31 min.", "BoltzTraP2, band interpolation and Boltzmann transport (16 atoms, 14 bands, 481 irreducible k-points): 18 s on 4 vCPUs (Intel Xeon).", "Together these used 8.2 vCPU-hours."]}}